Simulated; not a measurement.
{"formula": "Zr3N2", "space_group": "Immm", "property": "plasma frequency and Fermi velocity", "method": {"name": "r²SCAN", "program": "The DFT code and BoltzTraP2 26.3.1", "known_error": "In our tests on 28 metals, its plasma frequencies missed the measured ones by 13% in the median and were mostly too high, most of all in the magnets Fe and FeSn, at 1.7 and 2.6 times the measured."}, "notes": ["BoltzTraP2 interpolated the bands from 454 irreducible k-points. The sums over the Fermi surface are at 300 K, without spin–orbit coupling. The plasma frequency is Drude's, unscreened. All electrons are taken to have one mean free path λ, which isn't calculated. Correlations that make electrons heavier are left out."], "values": {"plasma_frequency_eV": 4.28, "rms_fermi_velocity_1e5_m_per_s": 5.13, "resistivity_times_mean_free_path_1e-16_ohm_m2": 14.5, "lowest_plasma_frequency_eV": 3.34, "highest_plasma_frequency_eV": 5.52, "resistivity_times_mean_free_path_along_best_axis_1e-16_ohm_m2": 9.27, "resistivity_times_mean_free_path_along_worst_axis_1e-16_ohm_m2": 22.6}, "structure": {"cell": {"a": 3.277, "b": 4.512, "c": 9.909}, "sites": [["Zr", "2a", 0, 0, 0], ["Zr", "4i", 0, 0, 0.3195], ["N", "4j", 0.5, 0, 0.1632]], "relaxed_in": "r²SCAN", "starting_structure": "a calculated one from the Open Quantum Materials Database"}, "ground_state": {"method": "r²SCAN", "program": "dft", "energy_above_hull_meV_per_atom": 9, "magnetic_order": "none"}, "notes_on_the_results": {"notes": ["The plasma frequency is 5.52 eV along a, 3.66 along b and 3.34 along c, with a root mean square of 4.28.", "The resistivity times λ is 9.27 × 10⁻¹⁶ Ω m² along a, 18.4 along b and 22.6 along c, with a harmonic mean of 14.5."]}, "run_times": {"this_property": ["r²SCAN single point with band energies, 3 runs (5 atoms, 576 k-points): from 9 s (bands at 159 k-points) to 12 s (bands at 320 k-points) on 4 vCPUs (AMD EPYC), summing to 33 s.", "BoltzTraP2, band interpolation and Boltzmann transport, 2 runs (5 atoms, 4 bands): 6 s (159 irreducible k-points) and 8 s (454 irreducible k-points) on 4 vCPUs (Intel Xeon).", "Together these used 3.1 vCPU-minutes."]}}